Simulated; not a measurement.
{"formula": "La2Pd15Ag2", "space_group": "R-3m", "property": "electric field gradients and quadrupole couplings", "method": {"name": "r²SCAN", "program": "our DFT code", "known_error": "In our tests on 74 crystals, 83 quadrupole couplings of various elements lay typically 10% from the measured ones, and within 25% four times in five, though small ones can be far off."}, "notes": ["The gradients are for atoms at rest. Vzz is the tensor's principal value of largest size. A coupling is the size of eQVzz/h, for the isotope's tabulated quadrupole moment Q (Stone, IAEA, INDC(NDS)-0833, 2021). A site's number counts its element's sites in the structure's order."], "caution": "Some of these results are doubtful; see the notes after them.", "structure": {"cell": {"a": 9.153, "c": 13.63}, "sites": [["La", "6c", 0, 0, 0.3416], ["Pd", "9d", 0.5, 0, 0.5], ["Pd", "18f", 0.307, 0, 0], ["Pd", "18h", 0.1648, 0.8352, 0.4891], ["Ag", "6c", 0, 0, 0.0978]], "relaxed_in": "r²SCAN", "starting_structure": "a calculated one from the Alexandria database"}, "values": {"sites": {"La": {"Vzz_1e21_V_per_m2": 7.23, "asymmetry": 0.0, "Vzz_axis": "along c (towards a neighbouring Ag)", "isotope": "139La", "quadrupole_coupling_size_MHz": 36.0, "highest_NQR_line_MHz": 7.72}, "Pd1": {"Vzz_1e21_V_per_m2": 3.2, "asymmetry": 0.32, "isotope": "105Pd", "quadrupole_coupling_size_MHz": 51.1, "highest_NQR_line_MHz": 15.0}, "Pd2": {"Vzz_1e21_V_per_m2": -2.51, "asymmetry": 0.57, "isotope": "105Pd", "quadrupole_coupling_size_MHz": 40.0, "highest_NQR_line_MHz": 11.3}, "Pd3": {"Vzz_1e21_V_per_m2": 5.45, "asymmetry": 0.23, "isotope": "105Pd", "quadrupole_coupling_size_MHz": 86.9, "highest_NQR_line_MHz": 25.8}, "Ag": {"Vzz_1e21_V_per_m2": 6.29, "asymmetry": 0.0}}}, "ground_state": {"method": "r²SCAN", "program": "our DFT code", "energy_above_hull_meV_per_atom": 15, "magnetic_order": "none"}, "notes_on_the_results": {"notes": ["The gradient at Pd1, Pd2 and Pd3 is what is left of large parts that cancel. In our repeats of gradients over 0.3 × 10²¹ V/m² that passed our other checks, our DFT code's and VASP's sizes differed by over a quarter at 3 of 36 sites of Pd and 12 of 55 of Pt.", "At Pd1, Pd2, Pd3 and Ag, a coarser mesh of k-points may change the gradient by up to a quarter, or by 0.04 × 10²¹ V/m² where it is small."]}, "run_times": {"this_property": ["Our DFT code, r²SCAN single point with electric field gradients, 2 runs (19 atoms): 20 s (7×7×7 k-mesh) and 38 s (9×9×9 k-mesh) on 16 vCPUs (Intel Xeon)."]}}